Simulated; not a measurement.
{"formula": "Pt0.633Ag0.367S", "space_group": "P4_2/mmc", "property": "random alloy", "of": {"alloy": "Pt1-xAgxS", "x": 0.367}, "method": {"name": "r²SCAN on a special quasirandom cell of 60 atoms, at 0 K and without the entropy of mixing", "program": "The DFT code, and icet 4.0 for the arrangement", "known_error": "We have no test on such alloys, and in our tests on eight alloys of two metals, the mixing energy missed the measured or fitted one by 17 meV per atom on average, and by 48 in Cu–Au."}, "notes": ["Pt and Ag differ by an odd number of valence electrons. The cell has no spin and no defect to compensate that, where a real alloy may trap or compensate its carriers.", "The distances are means over each shared site's 4 nearest atoms.", "The formation energy is relative to fcc Pt, fcc Ag and orthorhombic S₈."], "values": {"mixing_energy_meV_per_atom": 8.7, "interaction_parameter_eV_per_shared_site": 0.075, "formation_energy_eV_per_atom": -0.342, "density_g_per_cm3": 8.08, "volume_Å3_per_atom": 20.06, "volume_above_vegards_law_percent": 0.3, "mean_nearest_neighbour_distances_Å": {"Pt–S": 2.33, "Ag–S": 2.48}}, "structure": {"cell": {"a": 3.583, "c": 6.254}, "sites": [[{"Pt": 0.633, "Ag": 0.367}, "2c", 0, 0.5, 0], ["S", "2e", 0, 0, 0.25]], "relaxed_in": "r²SCAN", "starting_structure": "one between the relaxed PtS and AgS, both begun in the structure of PtS, which is a measured one from the Crystallography Open Database"}, "ground_state": {"method": "r²SCAN", "program": "dft", "energy_above_hull_meV_per_atom": 62}, "notes_on_the_results": {"notes": ["The cell has no gap in r²SCAN, so HSE06 wasn't run.", "Among measured and predicted phases the hull is of PtS (P4_2/mmc), Ag2S (Cmcm) and PtS2 (P-3m1), and lies 53 meV per atom below the end members in this structure, from which the mixing energy is taken.", "The mixing energy takes the end members on the cell's own k-points, and would be 8.8 meV per atom with them on their usual meshes. In our tests on small cells of metals, the k-points left errors of up to 4 meV per atom in the mixing energy.", "Neither end member was found to have moments, and the cell was calculated without spin. Another cell, which was started with parallel spins on Ag, gave a mixing energy of 8.7 meV per atom, at x = 0.367.", "The structure is the supercell's average, in PtS's symmetry, and the atoms lie up to 0.45 Å from its sites. A learned potential took the relaxation's first steps, and DFT finished it."]}, "run_times": {"this_property": ["r²SCAN single point, 4 runs (4 atoms): from 3 s (128 k-points, spin-polarised) to 6 s (150 k-points) on 4 vCPUs (Intel Xeon), summing to 16 s.", "r²SCAN relaxation (4 atoms, 294 k-points, 5 steps): 5 s on 4 vCPUs (Intel Xeon).", "r²SCAN single point with band energies, 3 runs (4 atoms, 294 k-points): from 4 s (bands at 11 k-points) to 6 s (bands at 167 k-points) on 4 vCPUs (Intel Xeon), summing to 14 s.", "r²SCAN+SOC single point with band energies (4 atoms, 150 k-points, bands at 12 k-points): 9 s on 4 vCPUs (Intel Xeon).", "The learned potential PET-MAD, first guess at the structure, which DFT may not use (4 atoms): 15 s on 4 vCPUs (AMD EPYC).", "r²SCAN single point, 4 runs (4 atoms): from 4 s (384 k-points, light settings) to 6 s (384 k-points, spin-polarised, light settings) on 4 vCPUs (AMD EPYC), summing to 22 s.", "r²SCAN single point, 4 runs: from 15 s (4 atoms, 1,440 k-points) to 2.6 min (60 atoms, 96 k-points) on 16 vCPUs (AMD EPYC), summing to 5.8 min.", "r²SCAN relaxation (4 atoms, 392 k-points, 5 steps): 10 s on 4 vCPUs (AMD EPYC).", "r²SCAN relaxation, 4 runs: from 9 s (4 atoms, 2,268 k-points, 5 steps) to 6.7 min (60 atoms, 36 k-points, spin-polarised, 5 steps) on 16 vCPUs (AMD EPYC), summing to 16 min.", "r²SCAN single point with band energies (4 atoms, 486 k-points, bands at 234 k-points): 13 s on 4 vCPUs (AMD EPYC).", "The learned potential PET-OMat, relaxations of the shaken end members, with the choice of their supercell (60 atoms): 43 s on 4 vCPUs (AMD EPYC).", "icet and the learned potential PET-OMat, search for a special quasirandom structure, and its relaxation to start DFT from (60 atoms): 64 s on 4 vCPUs (AMD EPYC).", "Together these used 6.0 vCPU-hours.", "Of these, the runs added for a random alloy's supercell (methods run: r²SCAN, a learned potential) used 6.0 vCPU-hours.", "A calculation may also rest on runs that weren't added for it.", "Its runs, timed or not, include those on its pure end members."]}}